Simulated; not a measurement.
{"formula": "Lu2Co12P7", "space_group": "P-6", "property": "plasma frequency and Fermi velocity", "method": {"name": "r²SCAN", "program": "The DFT code and BoltzTraP2 26.3.1", "known_error": "In our tests on 28 metals, its plasma frequencies missed the measured ones by 13% in the median and were mostly too high, most of all in the magnets Fe and FeSn, at 1.7 and 2.6 times the measured."}, "notes": ["BoltzTraP2 interpolated the bands from 120 irreducible k-points. The sums over the Fermi surface are at 300 K, without spin–orbit coupling. The plasma frequency is Drude's, unscreened. All electrons are taken to have one mean free path λ, which isn't calculated. Correlations that make electrons heavier are left out.", "These are the figures of the magnetic order that is given, and can change much with that order.", "The remaining notes are on the crystal's structure and ground state.", "r²SCAN puts the magnetic metals Cr, Fe and Co too low in energy beside many of their compounds, so one that has been made can seem unstable, most of all where that element is among its competing phases.", "r²SCAN can give a metal moments that are too large, or that the real one lacks, and can choose the wrong order."], "structure": {"cell": {"a": 8.889, "c": 3.55}, "sites": [["Lu", "1a", 0, 0, 0], ["Lu", "1d", "1/3", "2/3", 0.5], ["Co", "3j", 0.0999, 0.3935, 0], ["Co", "3j", 0.3935, 0.215, 0], ["Co", "3k", 0.0495, 0.7678, 0.5], ["Co", "3k", 0.5367, 0.1037, 0.5], ["P", "1e", "2/3", "1/3", 0], ["P", "3j", 0.0774, 0.6292, 0], ["P", "3k", 0.2608, 0.0417, 0.5]], "relaxed_in": "r²SCAN", "starting_structure": "a calculated one from the Materials Project"}, "values": {"plasma_frequency_eV": 1.35, "rms_fermi_velocity_1e5_m_per_s": 1.47, "resistivity_times_mean_free_path_1e-16_ohm_m2": 42.5, "lowest_plasma_frequency_eV": 1.06, "highest_plasma_frequency_eV": 1.79, "resistivity_times_mean_free_path_along_best_axis_1e-16_ohm_m2": 23.1, "resistivity_times_mean_free_path_along_worst_axis_1e-16_ohm_m2": 73.2, "spin_polarisation_of_current_percent": 38}, "ground_state": {"method": "r²SCAN", "program": "dft", "energy_above_hull_meV_per_atom": 1, "magnetic_order": "ferromagnetic"}, "notes_on_the_results": {"notes": ["The plasma frequency is 1.06 eV in the ab plane and 1.79 along c, with a root mean square of 1.35.", "The resistivity times λ is 73.2 × 10⁻¹⁶ Ω m² in the ab plane and 23.1 along c, with a harmonic mean of 42.5.", "The mean plasma frequency is 1.12 eV for the majority spin and 0.75 eV for the minority spin, which add in squares. In these sums the two spins have 0.24 and 0.13 states per eV and atom, with root-mean-square velocities of 1.51 and 1.39 × 10⁵ m/s. With one relaxation time, the current's spin polarisation is 38%, in favour of the majority spin."]}, "run_times": {"this_property": ["r²SCAN single point with band energies, 4 runs (21 atoms, 504 k-points, spin-polarised): from 60 s (bands at 42 k-points) to 1.8 min (bands at 160 k-points) on 16 vCPUs (AMD EPYC), summing to 5.9 min.", "BoltzTraP2, band interpolation and Boltzmann transport, 2 runs (21 atoms, 18 bands): 7 s (42 irreducible k-points) and 7 s (120 irreducible k-points) on 4 vCPUs (AMD EPYC).", "Together these used 96 vCPU-minutes."]}}